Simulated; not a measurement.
{"formula": "CaCr2Al9", "space_group": "P6/mmm", "property": "relaxed structure and formation energy", "method": {"name": "r²SCAN", "program": "dft", "known_error": "On magnetic metals in our tests, it missed measured formation enthalpies by 0.08 eV per atom and volumes by 2% on average. Its competing phases and elements may have used any of our builds. Put on one zero, their energies agreed within 0.13 meV per atom in nine of ten, but about one magnetic run in fifty ended in another state."}, "notes": ["A learned potential took the relaxation's first steps, and DFT finished it. No distortion of lower symmetry was looked for, except any that an order of spins or orbitals brings, so the crystal may be unstable against one.", "The hull is built from a list of measured and predicted phases of these elements, in the same method. Most of those were relaxed by a learned potential and then loosely by DFT, which in a few left the potential's cell as it was.", "In our tests the cohesive energies of 22 transition metals missed by 0.4 eV per atom on average, and a compound carries its elements' errors in proportion.", "The states at the Fermi level are averaged over about 0.1 eV.", "A label such as Al1 counts that element's sites, in the structure's order.", "Our list of phases has no other structure of this formula, so none was compared.", "r²SCAN puts the magnetic metals Cr, Fe and Co too low in energy beside many of their compounds, so one that has been made can seem unstable, most of all where that element is among its competing phases. In our tests, the formation energies of CoSb, Co₂P, Zr₂Co, HfCo₂, FeGe, FeSi and Cr₃Si lay about 0.1 to 0.2 eV per atom above measured ones, but those of Pt's alloys with Cr or Fe (CrPt₃, FePt, FePt₃ and Fe₃Pt) lay about as far below.", "r²SCAN can give a metal moments that are too large, or that the real one lacks, and can choose the wrong order."], "caution": "Some of these results are doubtful; see the notes after them.", "values": {"formation_energy_eV_per_atom": -0.094, "energy_above_hull_meV_per_atom": 130, "cohesive_energy_eV_per_atom": 3.54, "band_gap_eV": 0.0, "states_at_fermi_level_per_eV_per_atom": 0.32, "unenhanced_sommerfeld_coefficient_mJ_per_K2_per_mol_of_atoms": 0.76, "density_g_per_cm3": 3.21, "volume_Å3_per_atom": 16.69, "magnetic_order": "antiferromagnetic", "kind_of_order_is_decided_in_this_method": true, "net_moment_μB_per_formula_unit": 0.0, "dimensions_of_bonding": 3, "is_polar": false, "nearest_neighbours_Å": {"Cr–Al": 2.54, "Ca–Ca": 2.99}, "neighbours": {"Ca": "2 Ca at 2.99 Å and 12 Al at 3.23 Å", "Cr": "9 Al (3 at 2.54 and 6 at 2.67 Å) and 2 Cr at 2.99 Å", "Al1": "2 Cr at 2.54 Å (180° apart) and 10 Al (8 at 2.82 and 2 at 2.99 Å) [cuboctahedron]", "Al2": "2 Cr at 2.67 Å, 8 Al (4 at 2.82, 2 at 2.86 and 2 at 2.99 Å) and 2 Ca at 3.23 Å [anticuboctahedron]"}, "lowest_mixture_of_other_formulas": [{"formula": "CrAl3", "space_group": "I4/mmm", "share_of_atoms": 0.667, "formation_energy_eV_per_atom": -0.201, "structure_is_from": "the Materials Project"}, {"formula": "CaAl2", "space_group": "Fd-3m", "share_of_atoms": 0.25, "formation_energy_eV_per_atom": -0.363, "structure_is_from": "the Materials Project"}, {"formula": "Al", "share_of_atoms": 0.083}], "energy_above_that_mixture_meV_per_atom": 130}, "structure": {"cell": {"a": 8.796, "c": 2.989}, "sites": [["Ca", "1a", 0, 0, 0], ["Cr", "2c", "1/3", "2/3", 0], ["Al", "3f", 0.5, 0, 0], ["Al", "6m", 0.1879, 0.3758, 0.5]], "relaxed_in": "r²SCAN", "before_relaxation": {"source": "a calculated one from the Alexandria database", "space_group": "P6/mmm", "cell": {"a": 8.727, "c": 3.08}, "sites": [["Ca", "1a", 0, 0, 0], ["Cr", "2c", "1/3", "2/3", 0], ["Al", "3f", 0.5, 0, 0], ["Al", "6m", 0.1908, 0.3816, 0.5]]}}, "notes_on_the_results": {"notes": ["The formation energy is relative to fcc Ca, antiferromagnetic bcc Cr and fcc Al.", "In its magnetic order, a distortion shifts atoms by up to 0.02 Å, which is averaged out in the structure that is given."]}, "run_times": {"relaxation_and_ground_state": ["The learned potential PET-OMat, first guess at the structure, which DFT may not use (12 atoms): 7 s on 4 vCPUs (AMD EPYC).", "r²SCAN single point, 8 runs (12 atoms): from 8 s (72 k-points, spin-polarised) to 31 s (176 k-points, spin-polarised, light settings) on 4 vCPUs (Intel Xeon), summing to 2.2 min.", "r²SCAN single point, 16 runs (spin-polarised): from 5 s (24 atoms, 96 k-points, light settings) to 59 s (48 atoms, 144 k-points) on 16 vCPUs, summing to 3.5 min.", "r²SCAN relaxation, 6 runs (spin-polarised): from 7 s (12 atoms, 325 k-points, 6 steps) to 43 s (48 atoms, 75 k-points, 7 steps) on 16 vCPUs, summing to 2.2 min.", "r²SCAN single point with band energies (48 atoms, 144 k-points, bands at 48 k-points, spin-polarised): 2.4 min on 16 vCPUs (Intel Xeon).", "Together these used 2.3 vCPU-hours."]}}